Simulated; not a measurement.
{"formula": "RbThSe2F", "space_group": "P2_1/m", "property": "effective masses", "method": {"name": "r²SCAN+rVV10 without spin–orbit coupling or phonons, as the bare bands' conductivity masses, averaged over each edge's carriers at 300 K", "program": "The DFT code and BoltzTraP2 26.3.1"}, "notes": ["A carrier's mass is the harmonic mean over directions.", "The distance to the next band is the least at one k-point, among the states within 0.1 eV of the edge.", "Values are capped at 50 mₑ. A heavier mass is only rough, and the interpolation's noise can make it far too light.", "In reality an actinide's 5f bands are much changed by spin–orbit coupling and by correlation, which are left out, so the figures for any edge that is made of them are only a rough guide.", "Coordinates of k are in the reciprocal axes of the conventional cell.", "The remaining notes are on the crystal's structure and ground state.", "The gap in r²SCAN+rVV10 is typically 20 to 30% too narrow, by our tests."], "caution": "Some of these results are doubtful; see the notes after them.", "values": {"electron_mass_mₑ": 1.2, "electron_masses_by_direction_mₑ": {"along b": 0.66, "along c": 1.1, "normal to the bc plane": "over 50"}, "electron_density_of_states_mass_mₑ": 2.7, "effective_density_of_conduction_states_at_300_K_per_cm3": 1.1e+20, "conduction_bottom_at": "zone-boundary point k = (0.5, 0, 0)", "distance_to_the_next_conduction_band_eV": 0.24, "hole_mass_mₑ": 4.6, "hole_masses_by_direction_mₑ": {"along b": 2.8, "at 14° from c": 5.7, "at 14° from the normal to the bc plane": 8.4}, "hole_density_of_states_mass_mₑ": 9.6, "effective_density_of_valence_states_at_300_K_per_cm3": 7.5e+20, "valence_top_at": "near k = (0.03, 0.07, −0.49)", "distance_to_the_next_valence_band_eV": 0.01}, "structure": {"cell": {"a": 7.89, "b": 4.332, "c": 9.403, "beta": 107.57}, "sites": [["Rb", "2e", 0.2068, 0.25, 0.3034], ["Th", "2e", 0.3086, 0.25, 0.8155], ["Se", "2e", 0.6803, 0.25, 0.3816], ["Se", "2e", 0.6977, 0.25, 0.9685], ["F", "2e", 0.0221, 0.25, 0.7573]], "relaxed_in": "r²SCAN+rVV10", "starting_structure": "a calculated one from the Alexandria database"}, "ground_state": {"method": "r²SCAN+rVV10", "program": "dft", "energy_above_hull_meV_per_atom": 38, "magnetic_order": "none"}, "notes_on_the_results": {"notes": ["Electrons, whose edge lies at the zone-boundary point k = (0.5, 0, 0): 0.66 mₑ along b, 1.06 along c and 5000 normal to the bc plane, with a harmonic mean of 1.22. Their density-of-states mass, with all bands and valleys, is 2.69 mₑ. At the edge's own wavevector, the next band lies 0.34 eV higher. Among the states within 0.1 eV of the edge, that vertical distance falls to about 0.24 eV.", "HSE06 puts the conduction bottom at Γ, so the electrons' masses may differ from these.", "HSE06 puts the valence top at Γ, so the holes' masses may differ from these.", "With spin–orbit coupling the valence top is at Γ, so the holes' masses may differ from these."], "on_the_method": {"known_error": "We have no test on bands as narrow as its holes', whose masses depend strongly on the functional, and whose real carriers often hop as small polarons."}}, "run_times": {"this_property": ["r²SCAN+rVV10 single point with band energies, 5 runs (10 atoms, 32 k-points): from 7 s (bands at 52 k-points) to 33 s (bands at 320 k-points) on 16 vCPUs, summing to 77 s.", "r²SCAN+rVV10 single point with band energies, 2 runs (10 atoms, 32 k-points): 14 s (bands at 1 k-point) and 18 s (bands at 9 k-points) on 4 vCPUs (Intel Xeon).", "BoltzTraP2, band interpolation and Boltzmann transport (10 atoms, 7 bands, 556 irreducible k-points): 18 s on 4 vCPUs (AMD EPYC).", "Together these used 24 vCPU-minutes."]}}